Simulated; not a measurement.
{"formula": "BaBiVO5", "space_group": "P-1", "property": "electronic permittivity and Born charges", "method": {"name": "HSE06 perturbation theory, with the ions held, on the structure from r²SCAN", "program": "dft", "known_error": "In our tests of HSE06 on 19 crystals without moments, the electronic permittivity was typically 2% from the measured one, and at worst 35% too low."}, "notes": ["The indices and the reflectance, at normal incidence, hold well below the gap and above the vibrations, and the polarisability is by Clausius and Mossotti's relation. A single permittivity is a mean over directions, and the single index and the reflectance follow from the mean electronic permittivity. The principal indices are listed lowest first, and the birefringence is their spread.", "Tensors have x along a and y in the plane of a and b, and a Born tensor is that of the atom at its site's listed position, with a row for each direction of the field. An element's sites are numbered in the structure's order.", "The structure's stability wasn't tested in HSE06.", "The values leave out spin–orbit coupling.", "The remaining notes are on the crystal's structure and ground state.", "With spin–orbit coupling a gap in r²SCAN is usually too narrow, so it needn't be nearer the real one than the gap without."], "structure": {"cell": {"a": 6.182, "b": 7.26, "c": 7.247, "alpha": 106.83, "beta": 101.57, "gamma": 109.85}, "sites": [["Ba", "2i", 0.1899, 0.3349, 0.1258], ["Bi", "2i", 0.3939, 0.9572, 0.7473], ["V", "2i", 0.1756, 0.3571, 0.652], ["O", "2i", 0.0369, 0.1827, 0.4018], ["O", "2i", 0.0339, 0.6413, 0.2328], ["O", "2i", 0.2737, 0.9685, 0.9989], ["O", "2i", 0.3432, 0.6066, 0.6607], ["O", "2i", 0.3814, 0.2949, 0.7927]], "relaxed_in": "r²SCAN", "starting_structure": "a guess, made by putting other elements into another crystal's structure, and relaxing or resizing it with learned potentials"}, "values": {"electronic_permittivity": 3.8, "refractive_index": 1.95, "principal_refractive_indices": [1.844, 1.972, 2.031], "birefringence": 0.188, "reflectance_below_the_gap": 0.104, "electronic_polarisability_Å3_per_formula_unit": 15.9, "electronic_permittivity_tensor": [[3.59, -0.15, 0.28], [-0.15, 3.88, -0.01], [0.28, -0.01, 3.94]], "born_charges_e": [{"site": "Ba", "mean": 2.78, "tensor": [[3.08, 0.1, -0.15], [0.24, 2.46, -0.05], [-0.23, -0.05, 2.79]]}, {"site": "Bi", "mean": 4.19, "tensor": [[3.56, -0.88, 0.92], [-0.9, 4.78, 0.62], [1.32, -0.09, 4.23]]}, {"site": "V", "mean": 3.85, "tensor": [[3.28, 0.04, 0.81], [-0.13, 3.99, -0.69], [0.08, 0.38, 4.27]]}, {"site": "O1", "mean": -2.19, "tensor": [[-1.55, -0.46, -0.83], [-0.37, -1.11, -0.47], [-0.88, -0.77, -3.9]]}, {"site": "O2", "mean": -1.7, "tensor": [[-2.48, -0.06, 0.9], [-0.15, -1.02, 0.35], [0.94, 0.24, -1.61]]}, {"site": "O3", "mean": -2.28, "tensor": [[-2.24, 0.03, -0.58], [-0.16, -1.4, -0.08], [-0.26, 0.38, -3.2]]}, {"site": "O4", "mean": -2.3, "tensor": [[-1.23, 0.01, -0.18], [-0.18, -4.72, -0.42], [-0.2, -0.71, -0.96]]}, {"site": "O5", "mean": -2.34, "tensor": [[-2.42, 1.21, -0.89], [1.65, -3.0, 0.75], [-0.77, 0.61, -1.62]]}]}, "ground_state": {"method": "r²SCAN", "program": "dft", "energy_above_hull_meV_per_atom": 0, "magnetic_order": "none"}, "notes_on_the_results": {"notes": ["The remaining notes are on the crystal's structure and ground state.", "Without spin–orbit coupling, a wide gap in r²SCAN of an oxide of Bi is typically within about 10% of the measured edge of absorption."]}, "run_times": {"this_property": ["HSE06 single point (16 atoms, 12 k-points): 16 s on 16 vCPUs (Intel Xeon).", "HSE06 DFPT permittivity and Born charges with their ground state (16 atoms, 12 k-points, further k-points of its own for the field's response): 46 s on 16 vCPUs (AMD EPYC).", "Together these used 17 vCPU-minutes."]}}